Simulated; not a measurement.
{"formula": "La5V2O12", "space_group": "C2", "property": "dielectric response", "method": {"name": "PBEsol+U (U = 2.4 eV on V) perturbation theory, at 0 K, in its magnetic order", "program": "dft", "known_error": "In our tests of PBEsol on magnetic insulators, nearly all with a U, the electronic permittivity was typically 17% above the measured one (17 crystals, whose mean errors ran from 5 to 40%), and the static one typically 15% off, mostly too high, and at worst by about 43% (19, many measured at room temperature)."}, "notes": ["The indices and the reflectance, at normal incidence, hold well below the gap and above the vibrations, and the polarisability is by Clausius and Mossotti's relation. A single permittivity is a mean over directions, and the single index and the reflectance follow from the mean electronic permittivity. The principal indices are listed lowest first, and the birefringence is their spread.", "Tensors have x along a and y in the plane of a and b, and a Born tensor is that of the atom at its site's listed position, with a row for each direction of the field. An element's sites are numbered in the structure's order.", "The listed frequencies are harmonic, at Γ and transverse, with each degenerate set given once. Stability away from Γ wasn't calculated.", "The static permittivity is for a cell that keeps its shape, so it leaves out any part from a piezoelectric strain.", "The remaining notes are on the crystal's structure and ground state.", "r²SCAN+U can choose the wrong magnetic order, or give one to a crystal that really has none.", "A U can give moments to a compound with one d electron that really has none, as it does the metal SrVO₃, and VO₂, whose ions really pair.", "With a U, an order of the d orbitals can distort a crystal far more than it really does."], "caution": "Some of these results are doubtful; see the notes after them.", "values": {"static_permittivity": 22.6, "electronic_permittivity": 5.02, "ionic_permittivity": 17.5, "refractive_index": 2.24, "principal_refractive_indices": [2.129, 2.266, 2.324], "birefringence": 0.195, "reflectance_below_the_gap": 0.147, "electronic_polarisability_Å3_per_formula_unit": 38.2, "static_permittivity_tensor": [[22.5, 0, -0.8], [0, 19.6, 0], [-0.8, 0, 25.5]], "electronic_permittivity_tensor": [[5.32, 0, 0.26], [0, 5.14, 0], [0.26, 0, 4.62]], "born_charges_e": [{"site": "La1", "mean": 4.55, "tensor": [[5.22, 0, 0.33], [0, 3.9, 0], [0.33, 0, 4.51]]}, {"site": "La2", "mean": 3.99, "tensor": [[3.57, 0, 0.74], [-0.08, 3.87, 0.11], [0.4, 0.03, 4.53]]}, {"site": "La3", "mean": 4.34, "tensor": [[5.1, 0.02, -0.64], [-0.16, 3.99, -0.21], [-0.34, -0.01, 3.94]]}, {"site": "V1", "mean": 5.21, "tensor": [[5.87, 0, 0.61], [0, 5.67, 0], [0.62, 0, 4.08]]}, {"site": "V2", "mean": 4.19, "tensor": [[5.54, 0, 1.03], [0, 4.77, 0], [1.1, 0, 2.26]]}, {"site": "O1", "mean": -2.38, "tensor": [[-2.58, 0.07, -0.1], [0.11, -2.55, -0.27], [-0.15, -0.15, -2.01]]}, {"site": "O2", "mean": -2.22, "tensor": [[-1.12, -0.22, 0.61], [-0.18, -2.67, 0.61], [0.59, 0.76, -2.89]]}, {"site": "O3", "mean": -2.61, "tensor": [[-3.96, -0.09, -0.63], [-0.22, -1.96, -0.04], [-0.71, 0.01, -1.9]]}, {"site": "O4", "mean": -2.63, "tensor": [[-4.05, -0.41, -0.68], [-0.3, -2.0, -0.17], [-0.76, -0.15, -1.84]]}, {"site": "O5", "mean": -2.76, "tensor": [[-2.65, 0.16, -0.14], [0.33, -3.01, 0.21], [-0.03, 0.11, -2.62]]}, {"site": "O6", "mean": -2.71, "tensor": [[-2.63, -0.18, -0.14], [-0.19, -2.85, -0.09], [-0.02, -0.11, -2.63]]}], "infrared_active_frequencies_cm-1": [53, 102, 106, 109, 114, 122, 132, 138, 141, 145, 149, 171, 174, 186, 194, 205, 211, 213, 252, 263, 270, 272, 274, 280, 281, 289, 291, 305, 307, 309, 314, 315, 332, 336, 346, 358, 368, 381, 391, 399, 413, 432, 443, 456, 483, 501, 510, 535, 546, 574, 580, 686, 686, 738], "permittivity_that_each_adds": [3.11, 0.13, 0.22, 0.1, 0.04, 0.03, 0.01, 0.42, 0.07, 0.01, 0.1, 0.01, 0.93, 1.54, 0.0, 0.3, 1.5, 0.01, 0.07, 0.11, 0.02, 0.17, 3.07, 0.52, 0.58, 0.62, 0.1, 0.91, 0.15, 0.18, 0.45, 0.0, 0.01, 0.12, 0.02, 0.0, 0.0, 0.42, 0.04, 0.0, 0.24, 0.15, 0.0, 0.1, 0.16, 0.0, 0.02, 0.01, 0.44, 0.06, 0.03, 0.18, 0.0, 0.03], "other_optical_frequencies_cm-1": [], "highest_polar_longitudinal_frequency_cm-1": 751}, "structure": {"cell": {"a": 12.693, "b": 6.089, "c": 7.764, "beta": 107.44}, "sites": [["La", "2a", 0, 0, 0], ["La", "4c", 0.1879, 0.4974, 0.8554], ["La", "4c", 0.1917, 0.4995, 0.3353], ["V", "2b", 0, 0.2006, 0.5], ["V", "2b", 0, 0.7274, 0.5], ["O", "4c", 0.0013, 0.5022, 0.3333], ["O", "4c", 0.0015, 0.0182, 0.672], ["O", "4c", 0.1501, 0.2599, 0.5726], ["O", "4c", 0.1507, 0.7478, 0.573], ["O", "4c", 0.1552, 0.7502, 0.0808], ["O", "4c", 0.1557, 0.2483, 0.0816]], "relaxed_in": "r²SCAN+U (U = 1 eV on V)", "starting_structure": "a calculated one from the Alexandria database"}, "ground_state": {"method": "r²SCAN+U", "program": "dft", "energy_above_hull_meV_per_atom": 26, "magnetic_order": "ferromagnetic", "kind_of_order_is_decided_in_this_method": false}, "notes_on_the_results": {"notes": ["Perturbation theory here doesn't take r²SCAN+U with spin, so the crystal was relaxed again in PBEsol+U, with a U of 2.4 eV on V. These results are for that crystal, and the structure that is given is the one from which it began. The new cell is 2.5% smaller, and its gap on the k-mesh is 1.40 eV.", "Of the 17.5 that the ions add to the mean permittivity, 3.11 comes from the vibration at 53 cm⁻¹ (kinetic energy 53% La, 25% V and 21% O), 3.07 from that at 274 cm⁻¹ (71% O and 25% V) and 1.54 from that at 186 cm⁻¹ (51% La, 31% O and 19% V). The polar vibrations' mean frequency, weighted by what each adds and taken over inverse squares, is 112 cm⁻¹.", "The lowest optical vibration's kinetic energy is 53% La, 25% V and 21% O, and the highest one's 89% O and 11% V.", "With so narrow a gap the electronic permittivity can be far off.", "The remaining notes are on the crystal's structure and ground state.", "The crystal's relaxation began in space group C2/m with 19 atoms in the primitive cell, and didn't keep that symmetry.", "The magnetic order is undecided, since the lowest states are too close to rank with confidence.", "The gap depends on the order: in r²SCAN+U and on the same k-points, another state, with opposed spins and no net moment, has a gap that is 0.06 eV wider."]}, "run_times": {"this_property": ["PBEsol+U single point, 4 runs (19 atoms, spin-polarised): from 22 s (3×3×3 k-mesh, light settings) to 76 s (36 k-points) on 4 vCPUs (Intel Xeon), summing to 2.9 min.", "PBEsol+U single point (19 atoms, 144 k-points, spin-polarised): 28 s on 16 vCPUs (AMD EPYC).", "PBEsol+U search for the lowest filling of the orbitals, 2 runs (19 atoms, 15 k-points, spin-polarised, light settings): 13 to 58 s each on 4 vCPUs (Intel Xeon).", "PBEsol+U relaxation (19 atoms, 36 k-points, spin-polarised, 9 steps): 3.0 min on 16 vCPUs (Intel Xeon).", "PBEsol+U single point with band energies, 3 runs (19 atoms, 144 k-points, spin-polarised): from 26 s (bands at 39 k-points) to 71 s (bands at 110 k-points) on 16 vCPUs (AMD EPYC), summing to 2.1 min.", "PBEsol+U DFPT Γ-point phonons, permittivity and Born charges with their ground state (19 atoms, 72 k-points, 288-point k-mesh for the field's response in a reduced basis, spin-polarised): 42 min on 16 vCPUs (AMD EPYC).", "Together these used 13 vCPU-hours."]}}